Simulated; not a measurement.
{"formula": "BaAg7F12", "space_group": "Im-3", "property": "plasma frequency and Fermi velocity", "method": {"name": "r²SCAN", "program": "The DFT code and BoltzTraP2 26.3.1", "known_error": "In our tests on 28 metals, its plasma frequencies missed the measured ones by 13% in the median and were mostly too high, most of all in the magnets Fe and FeSn, at 1.7 and 2.6 times the measured."}, "notes": ["BoltzTraP2 interpolated the bands from 119 irreducible k-points. The sums over the Fermi surface are at 300 K, without spin–orbit coupling. The plasma frequency is Drude's, unscreened. All electrons are taken to have one mean free path λ, which isn't calculated. Correlations that make electrons heavier are left out.", "These are the figures of the magnetic order that is given, and can change much with that order.", "The remaining notes are on the crystal's structure and ground state.", "Without a U, r²SCAN can turn an insulating oxide or halide with moments into a metal.", "r²SCAN can give a metal moments that are too large, or that the real one lacks, and can choose the wrong order."], "caution": "The crystal's structure or ground state is in some doubt; see the notes after the results.", "structure": {"cell": {"a": 8.509}, "sites": [["Ag", "6b", 0, 0.5, 0.5], ["Ag", "8c", 0.25, 0.25, 0.25], ["Ba", "2a", 0, 0, 0], ["F", "24g", 0, 0.1708, 0.2899]], "relaxed_in": "r²SCAN", "starting_structure": "a calculated one from the Open Quantum Materials Database"}, "values": {"plasma_frequency_eV": 1.4, "rms_fermi_velocity_1e5_m_per_s": 1.55, "resistivity_times_mean_free_path_1e-16_ohm_m2": 42.4, "spin_polarisation_of_current_percent": -100}, "ground_state": {"method": "r²SCAN", "program": "dft", "energy_above_hull_meV_per_atom": 22, "magnetic_order": "ferromagnetic"}, "notes_on_the_results": {"notes": ["The mean plasma frequency is 0.04 eV for the majority spin and 1.40 eV for the minority spin, which add in squares. In these sums the two spins have 0.00 and 0.48 states per eV and atom. With one relaxation time, the current's spin polarisation is 100%, in favour of the minority spin.", "The remaining notes are on the crystal's structure and ground state.", "The Ag ions lie on a symmetry axis and, by a rough count from the net moment, may have their d level partly filled. Uniform strains that split it led to no clearly lower state, but no run started from a Jahn–Teller distortion that alternates from ion to ion. So r²SCAN could have missed a gap that needs such a distortion, or an order of the orbitals or charges.", "The ground state's Fermi level lies about 0.6 eV below a gap of about 1.2 eV, with 3 holes between them for every 20 atoms."]}, "run_times": {"this_property": ["r²SCAN single point with band energies, 5 runs (20 atoms, 256 k-points, spin-polarised): from 15 s (bands at 23 k-points) to 1.8 min (bands at 320 k-points) on 16 vCPUs (AMD EPYC), summing to 4.9 min.", "BoltzTraP2, band interpolation and Boltzmann transport, 3 runs (20 atoms, 14 bands): from 4 s (23 irreducible k-points) to 6 s (119 irreducible k-points) on 4 vCPUs (AMD EPYC), summing to 14 s.", "Together these used 79 vCPU-minutes."]}}